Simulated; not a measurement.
{"step": "NH3* + F* → NH2* + HF*", "covered_by": "F*, 12 in the cell, or 10.8 a nm²", "face": "Mo(321)", "about": "Part of a network of reactions for the thermal atomic layer deposition of Mo on itself. The slab was cut from the crystal at rev-vdW-DF2's lattice (a = 3.149 Å), and is 8.2 Å thick, with its lowest 45% of atoms held. It has narrow (110) terraces, between close-packed steps. In rev-vdW-DF2's tests of this slab with Cl, CO and an adatom, a finer k-mesh than the energies' moved an energy of adsorption by up to 0.02 eV (0.9%), a wider cell (where the site was the same) by 0.010 eV (0.5%), and more held layers by 0.007 eV (0.4%), where the percentages are of those energies' mean size.", "method": "Plane-wave PAW DFT in our DFT code. rev-vdW-DF2 made the structures and vibrations, from starts that learned potentials proposed, and r²SCAN+rVV10, optB88-vdW and RPBE are single points on those structures. optB88-vdW is close kin to rev-vdW-DF2, so their agreement shows little. RPBE has no dispersion, so it binds large fragments too weakly, to the slab and to each other. A star marks what is adsorbed. Energies are electronic, with no zero-point energy unless they say so. PET-MAD ran with D3 dispersion. The slab is Mo66, with its lowest 30 atoms held, in a cell of 1.11 nm² by 25 Å, with a dipole correction. Its k-mesh is 2×2 shifted for structures and 3×3 for energies, which are extrapolated from a Gaussian smearing of 0.2 eV. Each energy had a search for lower electronic states. rev-vdW-DF2's also tested for a magnet, and the other methods have spin only where it found one. In a bond or a structure the slab's atoms are marked (s) and the layer's (l), and z is from the slab's highest atom under the layer alone. Atoms count as bonded within 1.22 times the sum of their covalent radii plus 0.1 Å, and hollows of different stacking aren't told apart. Wavenumbers are with the slab held still, so by the reduced mass the stretch of a bond to one of its atoms is too low, by up to about half where that atom is much the lighter. The layer is held still too, so the stretch of a heavy atom's bond to one of its light atoms can be several times too low. The layer's copies are spectators, and whatever the equation names is added to them. Every structure has that same count, which stay whole on the slab but are arranged anew, and its energy is taken against the layer alone, as its own search arranged it, which needn't be the lowest way. What is added can squeeze the spectators into the rest of a small cell, which can cost more than on a wide face at this coverage. Only a metal atom that is added, bare or in a complex, may bond to spectators, and not if one of its ligands is their like. Any other bond to one counts as another species, and so as another step. Whether such a layer would form, or last at a process's temperature, isn't tested here. Each reactant and product is at its lowest found, in a cell of its own with the whole layer.", "the_layer_alone_in_rev-vdW-DF2": {"copies_by_their_bonds": {"F to 2 Mo": 6, "F to 3 Mo": 6}}, "search": "The learned potential PET-MAD began 18 scans and 40 guesses with the bonds half made, tried tops in 64 further arrangements of the spectators, and refined the lowest. DFT tried 2 of its lowest paths, and a lower one may exist. Moves between sites, of the spectators too, are taken to be faster than the step.", "known_errors": ["Against 15 barriers of small molecules on Ru, Rh, Ir and NiAl, derived from measurements (three are those of functionals that match molecular beams, one of them RPBE), the mean absolute error was 0.41 eV (46% of the mean size) in rev-vdW-DF2, 0.50 (55%) in r²SCAN+rVV10, 0.35 (39%) in optB88-vdW and 0.16 (18%) in RPBE. On average rev-vdW-DF2 put the 7 from the gas 0.56 eV (77%) too low, the 5 splittings on the surface 0.29 eV (31%) too low and the 3 recombinations 0.28 eV (22%) too high. In rev-vdW-DF2, 29 differences between them of over 0.2 eV (0.87 on average) were 58% off, and 86% had the right sign. So rev-vdW-DF2 missed our pass mark (0.2 eV and 25%, with differences under 50% off and 85% right in sign). RPBE met it. Trends between faces are barely tested. No measured case had a halogen, a precursor or a large ligand, or was on Mo or a silicide.", "That check is of clean faces. Among spectators only two values were checked, water's binding among O on Ru and CO's barrier to burning among O on Rh (with 0.44 of a layer, against the measured 0.5), and the mean absolute error was 0.18 eV (20% of the mean size) in rev-vdW-DF2, 0.33 (37%) in r²SCAN+rVV10, 0.18 (21%) in optB88-vdW and 0.27 (30%) in RPBE. These are too few for a pass.", "A lower arrangement may exist. A fragment that is no step's reactant has seldom had such a start.", "Of 161 random states and tops on covered faces, a search twice as long from another seed found one lower by over 0.1 eV for 29 (18%), by 1.12 eV at most, and only a higher one for 25. It found one for 1 of the 2 that had none.", "In 14 random cases with no spin in the narrower cells, VASP's r²SCAN+rVV10 gave the saddles' heights over their two ends within 0.008 eV of this program's on average (1.0% of their mean size), and 0.04 eV at worst."], "outcome": "The top is a saddle that was converged on DFT's forces, with a negative curvature along its mode. DFT relaxations from its two sides gave the structures before and after it. Those could stop at 0.05 eV/Å, so either may be a shelf and no true minimum.", "top_above_the_reactants_eV": {"covered": {"rev-vdW-DF2": 0.94, "r²SCAN+rVV10": 0.96, "optB88-vdW": 0.99, "RPBE": 1.05, "range": "0.11 eV, 11% of their mean size (0.05 eV without RPBE)"}, "clean": {"rev-vdW-DF2": 1.16, "r²SCAN+rVV10": 1.2, "optB88-vdW": 1.2, "RPBE": 1.17}}, "top_above_the_products_eV": {"covered": {"rev-vdW-DF2": 0.39, "r²SCAN+rVV10": 0.36, "optB88-vdW": 0.4, "RPBE": 0.59, "range": "0.23 eV, 53% of their mean size (0.04 eV without RPBE)"}, "clean": {"rev-vdW-DF2": 0.33, "r²SCAN+rVV10": 0.31, "optB88-vdW": 0.31, "RPBE": 0.32}}, "reaction_energy_eV": {"covered": {"rev-vdW-DF2": 0.55, "r²SCAN+rVV10": 0.6, "optB88-vdW": 0.58, "RPBE": 0.46, "range": "0.14 eV, 26% of their mean size (0.05 eV without RPBE)", "signs": "agree"}, "clean": {"rev-vdW-DF2": 0.83, "r²SCAN+rVV10": 0.9, "optB88-vdW": 0.89, "RPBE": 0.85}}, "rise_of_the_top_from_the_clean_face_eV": {"rev-vdW-DF2": 1.38, "r²SCAN+rVV10": 1.41, "optB88-vdW": 1.36, "RPBE": 1.8, "range": "0.44 eV, 30% of their mean size (0.05 eV without RPBE)", "signs": "agree"}, "rates": {"about": "By transition-state theory, at kT/h over the highest in free energy of the top and the two sides, with no tunnelling, diffusion or count of equivalent paths. Where two fragments meet, a constant is per site, and is to be multiplied by both coverages. The adsorbate's atoms vibrate harmonically on a rigid slab, with imaginary modes and those under 50 cm⁻¹ raised to that, which understates the entropy of what is loosely bound. They leave out the layer's own vibrations and the entropy of its arrangements.", "°C": [200, 300, 400], "forward": {"rev-vdW-DF2_zero_point_change_to_the_top_eV": -0.09, "rev-vdW-DF2_prefactor_over_the_top_at_300_°C_per_s": "2.4e+12", "log10_rate_constant_per_s": {"rev-vdW-DF2": [3.3, 4.9, 6.0], "r²SCAN+rVV10": [3.1, 4.7, 5.9], "optB88-vdW": [2.8, 4.5, 5.7], "RPBE": [2.2, 4.0, 5.2], "range": [1.1, 0.9, 0.8], "range_without_RPBE": [0.5, 0.4, 0.3]}}, "backward": {"rev-vdW-DF2_zero_point_change_to_the_top_eV": -0.02, "rev-vdW-DF2_prefactor_over_the_top_at_300_°C_per_s": "5.6e+11", "log10_rate_constant_per_s": {"rev-vdW-DF2": [7.8, 8.5, 8.9], "r²SCAN+rVV10": [8.2, 8.8, 9.2], "optB88-vdW": [7.7, 8.4, 8.9], "RPBE": [5.7, 6.7, 7.5], "range": [2.5, 2.1, 1.7], "range_without_RPBE": [0.5, 0.4, 0.3]}}}, "in_rev-vdW-DF2": {"apart": {"NH3*": "N to 1 Mo", "F*": "F to 2 Mo", "HF*": "no bond to the slab", "NH2*": "N to 2 Mo"}, "along_the_path": {"before": {"eV_against_the_top_on_the_structures_mesh": -1.07, "parting_N1–H4_Å": 1.03, "forming_H4–F5_Å": 1.92, "bonded": "N to 1 Mo; F to 2 Mo"}, "top": {"eV_against_the_top_on_the_structures_mesh": 0.0, "parting_N1–H4_Å": 1.67, "forming_H4–F5_Å": 0.99, "bonded": "N to 2 Mo"}, "after": {"eV_against_the_top_on_the_structures_mesh": -0.26, "parting_N1–H4_Å": 2.87, "forming_H4–F5_Å": 0.95, "bonded": "N to 2 Mo"}}, "at_the_top": {"bonds_to_the_slab_Å": {"N1–Mo(s)": [2.2, 2.26]}, "own_bonds_Å": {"N1–H2": 1.03, "N1–H3": 1.03, "H4–F5": 0.99}, "bader_charge_e": -0.48, "bader_charges_e": {"N1": -1.2, "H2": 0.38, "H3": 0.41, "H4": 0.67, "F5": -0.73}, "work_function_eV": {"the_layer_alone": 5.55, "with_it": 5.34}, "wavenumbers_cm-1": "83i 133 164 225 307 396 550 663 734 949 1029 1501 2703 3327 3415", "to_the_nearest_spectators_Å": ["H3–F(l) 2.03", "H4–F(l) 2.29", "F5–F(l) 2.62"], "structure_Å": "N1 0.00 0.00 1.44; H2 -0.92 0.06 1.88; H3 0.70 0.25 2.14; H4 0.76 -1.47 1.69; F5 1.50 -2.13 1.70; Mo(s) -0.17 -0.66 -0.66; Mo(s) 0.65 1.64 0.02; F(l) 2.29 1.26 1.37; F(l) -0.81 -2.47 0.35; F(l) 1.84 -4.25 0.20"}}, "notes": ["HF* is bound differently on the clean face (F to 1 Mo), so the two faces' values are of unlike states."], "run_times": ["a search for a fragment's layers with the learned potential PET-MAD (92 atoms): 2,393 s on 16 vCPUs (AMD EPYC).", "anneals by molecular dynamics, and relaxations with a learned potential, and not DFT (78 atoms): 131 s on one shared H100.", "relaxations with a learned potential, and not DFT (78 atoms): 2 s on one shared H100.", "rev-vdW-DF2 relaxation of a slab in our DFT code, 5 runs (78 atoms): 64 to 220 s each on 16 vCPUs (AMD EPYC).", "rev-vdW-DF2 single point on a slab in our DFT code, with a search for lower electronic states, 3 runs (78 to 83 atoms): 23 to 538 s each on 16 vCPUs (AMD EPYC, Intel Xeon).", "a search for a fragment's poses with the learned potential PET-MAD (70 atoms): 137 s on 16 vCPUs (AMD EPYC).", "a search for a step's saddles with the learned potential PET-MAD, 2 runs (71 to 83 atoms): 840 to 1,947 s each on 16 vCPUs (AMD EPYC).", "a search for a fragment's poses among spectators with the learned potential PET-MAD (82 atoms): 248 s on 16 vCPUs (Intel Xeon).", "rev-vdW-DF2 search for a saddle and its ends in our DFT code, with the learned potential PET-MAD choosing the steps (83 atoms): 680 s on 16 vCPUs (AMD EPYC).", "r²SCAN+rVV10 single point on a slab in our DFT code, with a search for lower electronic states, 2 runs (78 to 83 atoms): 186 to 198 s each on 16 vCPUs (AMD EPYC).", "optB88-vdW single point on a slab in our DFT code, with a search for lower electronic states, 2 runs (78 to 83 atoms): 68 to 85 s each on 16 vCPUs (AMD EPYC).", "RPBE single point on a slab in our DFT code, with a search for lower electronic states, 2 runs (78 to 83 atoms): 56 to 139 s each on 16 vCPUs (AMD EPYC, Intel Xeon).", "rev-vdW-DF2 force constants of an adsorbate by finite differences in our DFT code (83 atoms): 909 s on 16 vCPUs (AMD EPYC)."]}